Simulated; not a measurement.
{"title": "Infrared bands before and after a step. First ligand exchange, on Ge(100)-(2×1), with one SH and one H on each dimer, and every SH on the same side of the row: Hf(NMe₂)₄ binds at S–H and loses NMe₂ as HNMe₂", "sort": "first ligand exchange", "process": "Steps of this sort occur in a precursor's half-cycle of atomic layer deposition. These molecules and this surface are one of many combinations that were calculated for comparison, and need not be a working process.", "equation": "S–H* + Hf(NMe₂)₄ → S–Hf(NMe₂)₃* + HNMe₂", "notation": "A star marks what is bound to the surface. NMe₂ is dimethylamido.", "surface": "Ge(100)-(2×1), with one SH and one H on each dimer, and every SH on the same side of the row", "molecules": ["Hf(NMe₂)₄, tetrakis(dimethylamido)hafnium (TDMAH)", "HNMe₂, dimethylamine"], "series": [{"series": "on several surfaces: Hf(NMe₂)₄ binds at X–H and loses NMe₂ as HNMe₂", "what_changes": "the surface", "here": "Ge(100)-(2×1), with one SH and one H on each dimer, and every SH on the same side of the row"}, {"series": "on Ge(100)-(2×1), with one SH and one H on each dimer, and every SH on the same side of the row: M(NMe₂)₄ binds at S–H and loses NMe₂ as HNMe₂", "what_changes": "the central atom M", "here": "Hf"}, {"series": "on Ge(100)-(2×1), with one SH and one H on each dimer, and every SH on the same side of the row: HfL₄ binds at S–H and loses L as HL", "what_changes": "the ligand L", "here": "NMe₂"}], "method": {"structures": "The slab was cut from the bulk crystal, with 7 atomic layers and an H-capped back. The lowest 2 layers and their H are held. The best arrangements from annealing with the learned potential PET-MAD-S were at most 0.01 eV lower in DFT. The cell has r²SCAN+rVV10's own lattice constants. A learned potential (or in a few steps a rule) proposed the step's product, and r²SCAN+rVV10 in our DFT code relaxed it and the surface before the step. Lower forms may exist. The periodic cell is 11.31 by 11.31 Å at 90°, with about 10 Å of vacuum along z. For this record each method relaxed all but the 32 held atoms again, in that same cell, by our quasi-Newton optimiser on VASP's forces, to 0.015 eV/Å unless a doubt says otherwise.", "dft": "Plane-wave PAW DFT in VASP 6.6.1, with a cutoff of 520 eV, a 2×2 mesh of k-points shifted from Γ by 0.5 and 0.5 of a step, Gaussian smearing of 0.01 eV, a dipole correction, and no spin unless a note says so. The slab's Ge has no semicore shells, but for some or all of the atoms that move. A value is r²SCAN+rVV10's unless it names another method.", "vibrations": "Each method's force constants are from central differences of its forces, at ±0.03 Å, or ±0.015 Å for an H on C, N, O, F or another H. Only the atoms whose positions are listed move: the added and the reacting groups, some other groups whose bond to H the step stretches, shortens or turns, and some of the atoms that hold them. The others are held in place, and atoms that a translation of the slab relates share their constants.", "bands": "A band gathers nearby modes with one assignment, and gives their summed intensity and their mean wavenumber, weighted by the intensities of r²SCAN+rVV10's modes. Another method's modes, and those with every moving H replaced by D, are matched by overlap, and left out where that is poor. Modes under 300 cm⁻¹ aren't given, nor the slab's own, nor most that are dark because like groups move out of phase. A band's coupling is the kinetic energy that the held neighbours would have as free masses, as a share of its own. It's stated from 4%, where the band is less sure, and the band is left out from 8%, or from 30% for a ligand's own motion. Some that are given still lie among the slab's own phonons, and would mix with them.", "assignments": "Our code makes the assignments, by each bond's share of the potential energy and the bends' kinetic energies. Shares are rough for bends, and for bonds in a ring or a bridge, so a name with a share under half is unsure too. “On” lists a group's bonded neighbours, and a dash says nothing of a bond's order. Symmetric and antisymmetric compare a bridge's bonds to like atoms, and otherwise the like bonds of the atom that is named first. A skeletal bend changes the directions of the named atom's bonds to heavy atoms. Its share is scaled down above 1100 cm⁻¹, where such motion is mostly recoil. A group is called hydrogen-bonded if its H points towards a C, N, O or F within 2.2 Å, and weakly so within 2.6 Å. Those limits are 2.3 and 2.9 Å for a heavier chalcogen or halogen, and 1.8 and 2.05 Å for a hydride. A force constant is the Cartesian one between the bond's two atoms, along the bond, and not a valence one.", "intensities": "An intensity is the usual double-harmonic one, per mole of cells, for only the named directions of the field. The normal one is from the slope of the whole cell's dipole, so it includes the slab's screening, and is that for a field in the vacuum. That slope is found from the forces in fields of ±0.1 V/Å. The in-plane one sums both directions, from PBEsol's Born charges by perturbation theory, with no dipole correction. These are rough on so few k-points, and what their sum misses zero by is taken off the slab's own heavy atoms. ", "anharmonicity": "“With anharmonicity” is an estimate for stretches of H, which takes each bond as a Morse oscillator whose exponent is from DFT's forces at ±0.06 Å, with one exponent for all of a carbon's H. It's rough for hydrogen-bonded groups."}, "known_errors": ["Against 31 measured bands of groups on semiconductors, r²SCAN+rVV10's wavenumbers (with anharmonicity for stretches of H, and otherwise harmonic) are a median 0.6% off, or 12 cm⁻¹, with 12 too high. 30 are within 6%, and the worst is 7% off. Of 23 differences of 20 cm⁻¹ or more between like bands, 23 have the right sign, and their median error is 30%. That passed our marks, which were a median of 2.5%, nine in ten within 6%, four signs in five, and differences to 50%.", "Intensities weren't checked on surfaces. In 21 measured bands of 8 small gases, r²SCAN+rVV10's are a median 18% off, and lie between 0.7 and 1.6 times the measured ones, which are themselves unsure by 10 to 20%.", "On 10 structures, letting one more shell of atoms move moved the bands above 1200 cm⁻¹ by a median of under 0.1% (at most 0.9%), and moved or split the lower ones by a median 0.7% (at most 7.4%). The former's intensities of over 10 km/mol changed by a median of under 1% (at most 87%).", "On 10 structures, a cutoff of 800 eV with finer grids (or on a metal a finer k-mesh and semicore shells) moved the bands above 1200 cm⁻¹ by a median 0.4% (at most 0.9%), and moved or split the lower ones by a median 0.2% (at most 2.1%). The former's intensities of over 10 km/mol changed by a median 3% (at most 25%).", "Wavenumbers are unscaled, and are for this one structure at rest, with its periodic images moving in phase. Overtones, Fermi resonances, line widths, temperature, other conformers and sites, and coupling to groups that are held are all left out."], "before_the_step": {"moving_atoms": "Ge₃H₃S₃", "modes_given": "9 of 27", "bands": [{"assignment": "S–H stretch of SH on Ge", "at": "S73 S81", "share_percent": 75, "mixed_with": "S–H stretch of weakly hydrogen-bonded SH on Ge (25%)", "modes": 2, "harmonic_per_cm": {"r²SCAN+rVV10": 2628, "rev-vdW-DF2": 2523, "PBEsol": 2535}, "with_anharmonicity_per_cm": 2516, "harmonic_with_D_per_cm": 1887, "normal_intensity_km_per_mol": {"r²SCAN+rVV10": 0.0, "rev-vdW-DF2": 0.0, "PBEsol": 0.0}, "bond_Å": {"r²SCAN+rVV10": 1.346, "rev-vdW-DF2": 1.361, "PBEsol": 1.363}, "force_constant_eV_per_Å2": 24.7}, {"assignment": "S–H stretch of weakly hydrogen-bonded SH on Ge", "at": "S83", "share_percent": 50, "mixed_with": "S–H stretch of SH on Ge (50%)", "modes": 1, "harmonic_per_cm": {"r²SCAN+rVV10": 2622, "rev-vdW-DF2": 2516, "PBEsol": 2527}, "with_anharmonicity_per_cm": 2511, "harmonic_with_D_per_cm": 1883, "normal_intensity_km_per_mol": {"r²SCAN+rVV10": 0.5, "rev-vdW-DF2": 0.3, "PBEsol": 0.4}, "bond_Å": {"r²SCAN+rVV10": 1.346, "rev-vdW-DF2": 1.361, "PBEsol": 1.363}, "force_constant_eV_per_Å2": 24.7, "hydrogen_bond": "2.90 Å from H to S"}, {"assignment": "bend of SH on Ge", "at": "S73 S81 S83", "modes": 3, "harmonic_per_cm": {"r²SCAN+rVV10": 726, "rev-vdW-DF2": 697, "PBEsol": 696}, "harmonic_with_D_per_cm": 527}, {"assignment": "Ge–S stretch of SH on Ge", "at": "S73 S81 S83", "modes": 3, "harmonic_per_cm": {"r²SCAN+rVV10": 377, "rev-vdW-DF2": 357, "PBEsol": 370}, "range_per_cm": [369, 377], "harmonic_with_D_per_cm": 373, "bond_Å": {"r²SCAN+rVV10": 2.248, "rev-vdW-DF2": 2.268, "PBEsol": 2.249}, "force_constant_eV_per_Å2": 10.1}], "agreement": "rev-vdW-DF2's wavenumbers lie a mean 4.3% below r²SCAN+rVV10's. PBEsol's wavenumbers lie a mean 3.3% below r²SCAN+rVV10's.", "positions_Å": "Ge49 6.19 5.13 14.01; Ge55 0.53 -0.53 14.01; Ge56 3.36 2.30 14.01; S73 5.63 5.91 16.04; H74 5.14 4.75 16.49; S81 -0.03 0.26 16.04; H82 -0.51 -0.91 16.50; S83 2.80 3.08 16.04; H84 2.31 1.92 16.49"}, "after_the_step": {"moving_atoms": "HfGe₃C₆H₂₀N₃S₃", "modes_given": "68 of 108", "bands": [{"assignment": "antisymmetric C–H stretch of CH₃ on N", "at": "C95 C104 C113", "modes": 3, "harmonic_per_cm": {"r²SCAN+rVV10": 3084, "rev-vdW-DF2": 3004, "PBEsol": 3013}, "range_per_cm": [3082, 3086], "with_anharmonicity_per_cm": 2953, "harmonic_with_D_per_cm": 2282, "normal_intensity_km_per_mol": {"r²SCAN+rVV10": 3.4, "rev-vdW-DF2": 3.7, "PBEsol": 2.0}, "in_plane_intensity_km_per_mol": {"PBEsol": 46}, "bond_Å": {"r²SCAN+rVV10": 1.093, "rev-vdW-DF2": 1.101, "PBEsol": 1.103}, "force_constant_eV_per_Å2": 29.7}, {"assignment": "antisymmetric C–H stretch of CH₃ on N", "at": "C95 C97 C104 C106 C113 C115", "modes": 9, "harmonic_per_cm": {"r²SCAN+rVV10": 2996, "rev-vdW-DF2": 2915, "PBEsol": 2922}, "range_per_cm": [2981, 3014], "by_field_per_cm": {"normal": 2989, "in_plane": 3000}, "with_anharmonicity_per_cm": 2864, "harmonic_with_D_per_cm": 2219, "normal_intensity_km_per_mol": {"r²SCAN+rVV10": 130, "rev-vdW-DF2": 130, "PBEsol": 110}, "in_plane_intensity_km_per_mol": {"PBEsol": 270}, "bond_Å": {"r²SCAN+rVV10": 1.101, "rev-vdW-DF2": 1.109, "PBEsol": 1.112}, "force_constant_eV_per_Å2": 27.6}, {"assignment": "symmetric C–H stretch of CH₃ on N", "at": "C95 C97 C104 C106 C113 C115", "modes": 6, "harmonic_per_cm": {"r²SCAN+rVV10": 2940, "rev-vdW-DF2": 2862, "PBEsol": 2867}, "range_per_cm": [2924, 2946], "by_field_per_cm": {"normal": 2944, "in_plane": 2939}, "with_anharmonicity_per_cm": 2808, "harmonic_with_D_per_cm": 2110, "normal_intensity_km_per_mol": {"r²SCAN+rVV10": 80, "rev-vdW-DF2": 75, "PBEsol": 76}, "in_plane_intensity_km_per_mol": {"PBEsol": 520}, "bond_Å": {"r²SCAN+rVV10": 1.1, "rev-vdW-DF2": 1.109, "PBEsol": 1.111}, "force_constant_eV_per_Å2": 27.6}, {"assignment": "S–H stretch of weakly hydrogen-bonded SH on Ge", "at": "S81", "modes": 1, "harmonic_per_cm": {"r²SCAN+rVV10": 2606, "rev-vdW-DF2": 2501, "PBEsol": 2473}, "with_anharmonicity_per_cm": 2491, "harmonic_with_D_per_cm": 1871, "normal_intensity_km_per_mol": {"r²SCAN+rVV10": 0.0, "rev-vdW-DF2": 0.0, "PBEsol": 0.0}, "bond_Å": {"r²SCAN+rVV10": 1.348, "rev-vdW-DF2": 1.362, "PBEsol": 1.367}, "force_constant_eV_per_Å2": 24.3, "hydrogen_bond": "2.78 Å from H to S"}, {"assignment": "S–H stretch of weakly hydrogen-bonded SH on Ge", "at": "S73", "modes": 1, "harmonic_per_cm": {"r²SCAN+rVV10": 2495, "rev-vdW-DF2": 2380, "PBEsol": 2278}, "with_anharmonicity_per_cm": 2358, "harmonic_with_D_per_cm": 1792, "bond_Å": {"r²SCAN+rVV10": 1.356, "rev-vdW-DF2": 1.371, "PBEsol": 1.383}, "force_constant_eV_per_Å2": 22.6, "hydrogen_bond": "2.56 Å from H to S"}, {"assignment": "antisymmetric deformation of CH₃ on N", "at": "C95 C97 C104 C106 C113 C115", "modes": 12, "harmonic_per_cm": {"r²SCAN+rVV10": 1486, "rev-vdW-DF2": 1441, "PBEsol": 1420}, "range_per_cm": [1441, 1507], "by_field_per_cm": {"normal": 1476, "in_plane": 1489}, "harmonic_with_D_per_cm": 1065, "normal_intensity_km_per_mol": {"r²SCAN+rVV10": 23, "rev-vdW-DF2": 18, "PBEsol": 26}, "in_plane_intensity_km_per_mol": {"PBEsol": 99}}, {"assignment": "umbrella of CH₃ on N", "at": "C95 C97 C104 C106 C113 C115", "modes": 6, "harmonic_per_cm": {"r²SCAN+rVV10": 1449, "rev-vdW-DF2": 1408, "PBEsol": 1386}, "range_per_cm": [1425, 1457], "harmonic_with_D_per_cm": 1100, "normal_intensity_km_per_mol": {"r²SCAN+rVV10": 4.4, "rev-vdW-DF2": 5.5, "PBEsol": 5.6}, "in_plane_intensity_km_per_mol": {"PBEsol": 19}}, {"assignment": "rock of CH₃ on N", "at": "C95 C97 C104 C106 C113 C115", "share_percent": 61, "mixed_with": "antisymmetric deformation of CH₃ on N (18%)", "modes": 3, "harmonic_per_cm": {"r²SCAN+rVV10": 1284, "rev-vdW-DF2": 1243, "PBEsol": 1241}, "normal_intensity_km_per_mol": {"r²SCAN+rVV10": 15, "rev-vdW-DF2": 15, "PBEsol": 19}, "in_plane_intensity_km_per_mol": {"PBEsol": 130}}, {"assignment": "antisymmetric N–C stretch of CH₃ on N", "at": "C95 C97 C104 C106 C113 C115", "share_percent": 79, "modes": 3, "harmonic_per_cm": {"r²SCAN+rVV10": 1180, "rev-vdW-DF2": 1152, "PBEsol": 1180}, "range_per_cm": [1177, 1182], "normal_intensity_km_per_mol": {"r²SCAN+rVV10": 26, "rev-vdW-DF2": 22, "PBEsol": 15}, "in_plane_intensity_km_per_mol": {"PBEsol": 100}, "bond_Å": {"r²SCAN+rVV10": 1.448, "rev-vdW-DF2": 1.453, "PBEsol": 1.444}, "force_constant_eV_per_Å2": 20.6}, {"assignment": "rock of CH₃ on N", "at": "C95 C97 C104 C106 C113 C115", "modes": 3, "harmonic_per_cm": {"r²SCAN+rVV10": 1149, "rev-vdW-DF2": 1113, "PBEsol": 1100}, "harmonic_with_D_per_cm": 924, "normal_intensity_km_per_mol": {"r²SCAN+rVV10": 5.3, "rev-vdW-DF2": 7.0, "PBEsol": 5.0}, "in_plane_intensity_km_per_mol": {"PBEsol": 5.9}}, {"assignment": "rock of CH₃ on N", "at": "C95 C97 C104 C106 C113 C115", "mixed_with": "antisymmetric N–C stretch of CH₃ on N (9%)", "modes": 6, "harmonic_per_cm": {"r²SCAN+rVV10": 1084, "rev-vdW-DF2": 1051, "PBEsol": 1040}, "range_per_cm": [1077, 1098], "harmonic_with_D_per_cm": 833, "normal_intensity_km_per_mol": {"r²SCAN+rVV10": 3.5, "rev-vdW-DF2": 2.7, "PBEsol": 1.1}, "in_plane_intensity_km_per_mol": {"PBEsol": 11}}, {"assignment": "symmetric N–C stretch of CH₃ on N", "at": "C95 C97 C104 C106 C113 C115", "share_percent": 74, "modes": 3, "harmonic_per_cm": {"r²SCAN+rVV10": 964, "rev-vdW-DF2": 939, "PBEsol": 956}, "range_per_cm": [962, 979], "by_field_per_cm": {"normal": 969, "in_plane": 964}, "normal_intensity_km_per_mol": {"r²SCAN+rVV10": 30, "rev-vdW-DF2": 28, "PBEsol": 27}, "in_plane_intensity_km_per_mol": {"PBEsol": 310}, "bond_Å": {"r²SCAN+rVV10": 1.449, "rev-vdW-DF2": 1.454, "PBEsol": 1.446}, "force_constant_eV_per_Å2": 20.3}, {"assignment": "bend of SH on Ge", "at": "S73 S81", "modes": 2, "harmonic_per_cm": {"r²SCAN+rVV10": 749, "rev-vdW-DF2": 722, "PBEsol": 747}, "range_per_cm": [730, 764], "normal_intensity_km_per_mol": {"r²SCAN+rVV10": 0.1, "rev-vdW-DF2": 0.0, "PBEsol": 0.1}}, {"assignment": "antisymmetric Hf–N stretch of N on two C and Hf", "at": "N114", "share_percent": 47, "mixed_with": "rock of CH₃ on N (31%); symmetric N–C stretch of CH₃ on N (18%)", "modes": 1, "harmonic_per_cm": {"r²SCAN+rVV10": 552, "rev-vdW-DF2": 533, "PBEsol": 531}, "harmonic_with_D_per_cm": 489, "bond_Å": {"r²SCAN+rVV10": 2.011, "rev-vdW-DF2": 2.022, "PBEsol": 2.01}, "force_constant_eV_per_Å2": 19.8}, {"assignment": "Hf–N stretch of N on two C and Hf", "at": "N96 N105", "share_percent": 49, "mixed_with": "rock of CH₃ on N (28%); symmetric N–C stretch of CH₃ on N (19%)", "modes": 2, "harmonic_per_cm": {"r²SCAN+rVV10": 544, "rev-vdW-DF2": 529, "PBEsol": 528}, "harmonic_with_D_per_cm": 483, "bond_Å": {"r²SCAN+rVV10": 2.006, "rev-vdW-DF2": 2.017, "PBEsol": 2.007}, "force_constant_eV_per_Å2": 20.4}, {"assignment": "Ge–S stretch of S on Ge and Hf", "at": "S83", "share_percent": 75, "mixed_with": "Hf–S stretch of S on Ge and Hf (18%)", "modes": 1, "harmonic_per_cm": {"r²SCAN+rVV10": 407, "rev-vdW-DF2": 388, "PBEsol": 394}, "harmonic_with_D_per_cm": 406, "bond_Å": {"r²SCAN+rVV10": 2.219, "rev-vdW-DF2": 2.239, "PBEsol": 2.228}, "force_constant_eV_per_Å2": 10.5}, {"assignment": "Ge–S stretch of SH on Ge", "at": "S73 S81", "modes": 2, "harmonic_per_cm": {"r²SCAN+rVV10": 369, "rev-vdW-DF2": 350, "PBEsol": 364}, "harmonic_with_D_per_cm": 365, "bond_Å": {"r²SCAN+rVV10": 2.25, "rev-vdW-DF2": 2.271, "PBEsol": 2.248}, "force_constant_eV_per_Å2": 9.9}, {"assignment": "torsion of SH on Ge", "at": "S73", "modes": 1, "harmonic_per_cm": {"r²SCAN+rVV10": 358, "rev-vdW-DF2": 361, "PBEsol": 405}, "harmonic_with_D_per_cm": 263}, {"assignment": "skeletal bend at Hf on three N and S", "at": "Hf85", "share_percent": 35, "mixed_with": "skeletal bend at N on two C and Hf (29%); torsion of CH₃ on N (16%)", "modes": 1, "harmonic_per_cm": {"r²SCAN+rVV10": 323, "rev-vdW-DF2": 312, "PBEsol": 314}, "harmonic_with_D_per_cm": 297}, {"assignment": "torsion of CH₃ on N", "at": "C95 C97 C106 C115", "share_percent": 43, "mixed_with": "skeletal bend at Hf on three N and S (25%)", "modes": 2, "harmonic_per_cm": {"r²SCAN+rVV10": 310, "rev-vdW-DF2": 299, "PBEsol": 295}, "normal_intensity_km_per_mol": {"r²SCAN+rVV10": 0.8, "rev-vdW-DF2": 0.4, "PBEsol": 1.7}, "in_plane_intensity_km_per_mol": {"PBEsol": 28}}], "agreement": "rev-vdW-DF2's wavenumbers lie a mean 3.1% below r²SCAN+rVV10's, and it agrees on the order of 29 of 29 pairs of bands 20 to 200 cm⁻¹ apart. PBEsol's wavenumbers lie a mean 2.4% below r²SCAN+rVV10's, and it agrees on the order of 28 of 29 pairs of bands 20 to 200 cm⁻¹ apart.", "positions_Å": "Ge49 6.15 5.15 14.00; Ge55 0.53 -0.54 14.02; Ge56 3.38 2.30 14.08; S73 5.48 6.00 15.97; H74 4.62 4.98 16.23; S81 -0.02 0.17 16.09; H82 -0.65 -0.98 16.42; S83 2.84 3.14 16.06; Hf85 3.39 1.80 18.10; C95 4.22 3.67 20.53; N96 4.47 3.02 19.26; C97 5.79 3.34 18.72; H98 4.27 4.76 20.44; H99 3.23 3.40 20.90; H100 4.96 3.36 21.29; H101 5.93 2.86 17.74; H102 6.59 2.98 19.39; H103 5.92 4.42 18.57; C104 1.10 0.23 19.63; N105 1.69 1.43 19.10; C106 0.81 2.58 19.19; H107 1.78 -0.62 19.52; H108 0.16 -0.02 19.12; H109 0.87 0.34 20.70; H110 1.30 3.48 18.78; H111 -0.12 2.43 18.63; H112 0.55 2.80 20.24; C113 5.75 -0.33 18.40; N114 4.44 0.09 17.94; C115 3.71 -0.99 17.29; H116 6.27 0.50 18.88; H117 5.67 -1.16 19.12; H118 6.37 -0.69 17.56; H119 2.73 -0.64 16.93; H120 4.26 -1.38 16.43; H121 3.53 -1.83 17.98"}, "difference_spectrum": {"about": "r²SCAN+rVV10's harmonic spectrum of the moving groups alone, after the step less before, for a field along the normal, with Gaussian lines 20 cm⁻¹ wide at half height. These are its largest peaks above 1030 cm⁻¹ that come from the bands given, each as the km/mol of one line of the same height. A band that only shifts makes a loss beside a gain, though one of the two can be too low or too weak to be listed. Gases aren't included. Nor are any groups that were held, whose intensities can change by as much or more, as an adsorbate screens or turns them.", "peaks": [{"per_cm": 3085, "gain": 3.4, "mostly": "antisymmetric C–H stretch of CH₃ on N"}, {"per_cm": 2984, "gain": 100, "mostly": "antisymmetric C–H stretch of CH₃ on N"}, {"per_cm": 2945, "gain": 76, "mostly": "symmetric C–H stretch of CH₃ on N"}, {"per_cm": 2495, "mostly": "S–H stretch of weakly hydrogen-bonded SH on Ge"}, {"per_cm": 1486, "gain": 9.4, "mostly": "antisymmetric deformation of CH₃ on N"}, {"per_cm": 1462, "gain": 9.4, "mostly": "antisymmetric deformation of CH₃ on N"}, {"per_cm": 1285, "gain": 15, "mostly": "rock of CH₃ on N"}, {"per_cm": 1180, "gain": 25, "mostly": "antisymmetric N–C stretch of CH₃ on N"}, {"per_cm": 1149, "gain": 5.4, "mostly": "rock of CH₃ on N"}, {"per_cm": 1077, "mostly": "rock of CH₃ on N"}], "held_groups": "By PBEsol's forces in fields of ±0.1 V/Å, and with each bond as a local mode, the held bonds' stretches' summed normal intensity goes from 36 to 29 km/mol for 4 Ge–H and from 0 to 0 km/mol for 1 S–H."}, "run_times": ["r²SCAN+rVV10 relaxation in VASP, after a rough warm-up in PBEsol, 2 runs (84 to 111 atoms): 1,129 to 3,204 s each on 32 vCPUs (AMD EPYC).", "r²SCAN+rVV10 force constants and dipole derivatives by finite differences in VASP, after a rough warm-up in PBEsol, 13 runs (84 to 111 atoms): 2,533 to 12,333 s each on 32 vCPUs (AMD EPYC, Intel Xeon).", "r²SCAN+rVV10 forces in two fields along the normal in VASP, after a rough warm-up in PBEsol, 2 runs (84 to 111 atoms): 597 to 1,327 s each on 32 vCPUs (AMD EPYC).", "rev-vdW-DF2 relaxation in VASP, after a rough warm-up in PBEsol, 2 runs (84 to 111 atoms): 1,428 to 3,858 s each on 16 vCPUs (AMD EPYC).", "rev-vdW-DF2 force constants and dipole derivatives by finite differences in VASP, after a rough warm-up in PBEsol, 10 runs (84 to 111 atoms): 1,462 to 12,659 s each on 16 vCPUs (AMD EPYC, Intel Xeon).", "rev-vdW-DF2 forces in two fields along the normal in VASP, after a rough warm-up in PBEsol, 2 runs (84 to 111 atoms): 940 to 1,756 s each on 16 vCPUs (AMD EPYC).", "PBEsol relaxation in VASP, after a rough warm-up in PBEsol, 2 runs (84 to 111 atoms): 807 to 2,089 s each on 16 vCPUs (AMD EPYC).", "PBEsol force constants and dipole derivatives by finite differences in VASP, after a rough warm-up in PBEsol, 8 runs (84 to 111 atoms): 965 to 7,659 s each on 16 vCPUs (AMD EPYC, Intel Xeon).", "PBEsol Born charges by perturbation theory in VASP, after a rough warm-up in PBEsol, 2 runs (84 to 111 atoms): 3,118 to 5,360 s each on 16 vCPUs (AMD EPYC).", "PBEsol forces in two fields along the normal in VASP, after a rough warm-up in PBEsol, 2 runs (84 to 111 atoms): 492 to 824 s each on 16 vCPUs (AMD EPYC)."]}